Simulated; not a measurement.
{"formula": "CsCuCo2Cl8", "space_group": "R-3", "property": "electric field gradients and quadrupole couplings", "method": {"name": "r²SCAN+U+rVV10 (U = 2.3 eV on Co)", "program": "dft", "known_error": "In our tests on 74 crystals, none a known magnet or with a U, 83 quadrupole couplings lay typically 10% from the measured ones, but small ones can be far off, and in four salts with nearly degenerate d orbitals Fe's Mössbauer splittings were mostly 1.6 to 3 times too large."}, "notes": ["The gradients are for atoms at rest. Vzz is the tensor's principal value of largest size. A coupling is the size of eQVzz/h, for the isotope's tabulated quadrupole moment Q (Stone, IAEA, INDC(NDS)-0833, 2021). A site's number counts its element's sites in the structure's order.", "The gradients are those of the magnetic state, whose order, uneven filling of the orbitals or slight distortion can give a site a gradient or an asymmetry that the structure's symmetry forbids. Where it makes a site's atoms differ, the largest is given. An NQR line leaves out the hyperfine field of that order, which would split it.", "The remaining notes are on the crystal's structure and ground state.", "r²SCAN binds monovalent Cu in halides too weakly against divalent Cu and the metal, by 0.3 to 0.5 eV for each Cu atom in our tests against measurement. So it makes the real CuCl, CuBr and CuI unstable, and halides with less Cu too stable.", "r²SCAN+U+rVV10 can choose the wrong magnetic order, or give one to a crystal that really has none."], "caution": "The crystal's structure or ground state is in some doubt; see the notes after the results.", "structure": {"cell": {"a": 6.166, "c": 26.819}, "sites": [["Cs", "3a", 0, 0, 0], ["Cu", "3b", 0, 0, 0.5], ["Co", "6c", 0, 0, 0.2395], ["Cl", "6c", 0, 0, 0.3218], ["Cl", "18f", 0.0304, 0.3476, 0.1157]], "relaxed_in": "r²SCAN+U+rVV10 (U = 2.3 eV on Co)", "starting_structure": "a calculated one from the Alexandria database"}, "values": {"sites": {"Cs": {"Vzz_1e21_V_per_m2": 6.67, "asymmetry": 0.0, "isotope": "133Cs", "quadrupole_coupling_size_MHz": 0.554, "highest_NQR_line_MHz": 0.119}, "Cu": {"Vzz_1e21_V_per_m2": -0.41, "asymmetry": 0.0, "Vzz_axis": "along c", "isotope": "63Cu", "quadrupole_coupling_size_MHz": 2.19, "highest_NQR_line_MHz": 1.09}, "Co": {"Vzz_1e21_V_per_m2": 0.27, "asymmetry": 0.0, "isotope": "59Co", "quadrupole_coupling_size_MHz": 2.77, "highest_NQR_line_MHz": 0.593}, "Cl1": {"Vzz_1e21_V_per_m2": 11.5, "asymmetry": 0.0, "isotope": "35Cl", "quadrupole_coupling_size_MHz": 22.8, "highest_NQR_line_MHz": 11.4}, "Cl2": {"Vzz_1e21_V_per_m2": 16.7, "asymmetry": 0.7, "isotope": "35Cl", "quadrupole_coupling_size_MHz": 33.0, "highest_NQR_line_MHz": 17.8}}}, "ground_state": {"method": "r²SCAN+U+rVV10", "program": "dft", "energy_above_hull_meV_per_atom": 74, "magnetic_order": "ferrimagnetic", "kind_of_order_is_decided_in_this_method": false}, "notes_on_the_results": {"notes": ["By Löwdin's projections, Cu's d orbitals hold 9.27 electrons, and dxy + dx²−y² − (dxz + dyz)/2 − dz² is 0.00, with z along the axis of Vzz. These counts move charge from anions to cations, so they compare only between sites with like neighbours, and to about 0.03 electron. A positive imbalance makes Vzz more positive, but uneven p orbitals, which aren't counted, often outweigh it.", "The remaining notes are on the crystal's structure and ground state.", "The magnetic order is undecided, since the lowest states are too close to rank with confidence.", "The gap depends on the order: in r²SCAN+U+rVV10 and on the same k-points, another state, with opposed spins and no net moment, has a gap that is 0.06 eV wider.", "The electrons with a U may settle in several states, and this is the lowest that a search found in this cell.", "The crystal has moments on Cu, which has no U, and in our tests on such compounds so narrow a gap in r²SCAN+U+rVV10 was typically a seventh of HSE06's."]}, "run_times": {"this_property": ["r²SCAN+U+rVV10 single point with electric field gradients (12 atoms, 196 k-points, spin-polarised): 43 s on 16 vCPUs (Intel Xeon).", "r²SCAN+U+rVV10 single point (12 atoms, 196 k-points, spin-polarised): 64 s on 16 vCPUs (Intel Xeon).", "Together these used 29 vCPU-minutes."]}}